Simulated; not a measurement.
{"formula": "NdSmCl3", "space_group": "C2/m", "property": "effective masses", "method": {"name": "r²SCAN+rVV10 without spin–orbit coupling or phonons, as the bare bands' conductivity masses, averaged over each edge's carriers at 300 K", "program": "Our DFT code and BoltzTraP2 26.3.1"}, "notes": ["A carrier's mass is the harmonic mean over directions.", "The distance to the next band is the least at one k-point, among the states within 0.1 eV of the edge.", "Real 4f levels, which are left out, can lie within the gap, and then take the place of a band edge.", "Coordinates of k are in the reciprocal axes of the conventional cell.", "The remaining notes are on the crystal's structure and ground state.", "Nd and Sm are calculated as trivalent, with their 4f electrons held in the core, so those moments and levels are left out. Their PAW files are pslibrary's, regenerated with an added f projector that was set by agreement with VASP."], "caution": "Some of these results are doubtful; see the notes after them.", "values": {"electron_mass_mₑ": 1.7, "electron_masses_by_direction_mₑ": {"along b": 1.0, "at 13° from c": 1.7, "at 13° from the normal to the bc plane": 6.6}, "electron_density_of_states_mass_mₑ": 4.0, "effective_density_of_conduction_states_at_300_K_per_cm3": 2e+20, "conduction_bottom_at": "near k = (0.74, 0.41, 0.06)", "distance_to_the_next_conduction_band_eV": 0.11, "hole_mass_mₑ": 2.6, "hole_masses_by_direction_mₑ": {"at 5° from a": 1.7, "along b": 1.9, "at 5° from the normal to the ab plane": 12}, "hole_density_of_states_mass_mₑ": 4.0, "effective_density_of_valence_states_at_300_K_per_cm3": 2e+20, "valence_top_at": "near k = (0.01, 0.39, −0.5)", "distance_to_the_next_valence_band_eV": 0.24}, "structure": {"cell": {"a": 15.258, "b": 3.961, "c": 10.321, "beta": 117.07}, "sites": [["Nd", "4i", 0.1392, 0, 0.2961], ["Sm", "4i", 0.4082, 0, 0.0538], ["Cl", "4i", 0.0525, 0, 0.7355], ["Cl", "4i", 0.2304, 0, 0.1155], ["Cl", "4i", 0.3457, 0, 0.4873]], "relaxed_in": "r²SCAN+rVV10", "starting_structure": "a calculated one from the Alexandria database"}, "ground_state": {"method": "r²SCAN+rVV10", "program": "our DFT code", "energy_above_hull_meV_per_atom": 0, "magnetic_order_without_4f_moments": "none"}, "notes_on_the_results": {"notes": ["HSE06 puts the valence top near k = (0.04, 0.36, −0.26), so the holes' masses may differ from these.", "The gap of these bands, 0.65 eV, is well under HSE06's, 1.11, so their edges may be other states than the real ones, or have other shapes.", "The remaining notes are on the crystal's structure and ground state.", "Sm's empty 4f level may really lie below the conduction band, and narrow the gap. Sm is really divalent in salts such as its diiodide, but is held trivalent here. This crystal's salt-forming anions can't take three electrons from each Sm, so it may really hold Sm²⁺, with another gap, volume and energy, or lie above a mixture that does. Nd is really divalent in salts such as its diiodide, but is held trivalent here. This crystal's salt-forming anions can't take three electrons from each Nd, so it may really hold Nd²⁺, with another gap, volume and energy, or lie above a mixture that does."], "on_the_method": {"known_error": "These bands' gap is far from HSE06's, which our tests don't cover, and a light band's mass can then be off by a factor of two or more."}}, "run_times": {"this_property": ["Our DFT code, r²SCAN+rVV10 single point with band energies, 5 runs (10 atoms, 96 k-points): from 13 s (bands at 64 k-points) to 26 s (bands at 320 k-points) on 16 vCPUs (Intel Xeon), summing to 1.7 min.", "Our DFT code, r²SCAN+rVV10 single point with band energies, 2 runs (10 atoms, 96 k-points): 17 s (bands at 2 k-points) and 27 s (bands at 8 k-points) on 4 vCPUs (Intel Xeon).", "BoltzTraP2, band interpolation and Boltzmann transport (10 atoms, 4 bands, 577 irreducible k-points): 27 s on 4 vCPUs (AMD EPYC).", "Together these used 31 vCPU-minutes."]}}